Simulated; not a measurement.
{"formula": "MnPd9Cu2", "space_group": "P4/mmm", "property": "Bader charges", "method": {"name": "r²SCAN, with Bader's analysis of the density", "program": "our DFT code", "known_error": "In our tests on over 100 crystals, our DFT code's and VASP's mean charges of an element differed by 0.01 e in the median, and by about 0.3 e at most, in perchlorates, where our DFT code's match a calculation with all the electrons."}, "notes": ["Sites are numbered by element in the order of the structure's list, and are given only where an element's atoms differ by 0.05 e or more.", "A Bader charge is not an oxidation state: in a salt it's usually smaller, and in an alloy it also counts how the atoms share the space.", "Our own script averages the atoms' charges, and gives any maximum of the density on a bond between two like atoms of a non-metal or metalloid to those atoms.", "Electrons between the atoms, as in an electride, count as an atom's unless the density has a maximum there.", "The remaining notes are on the crystal's structure and ground state.", "r²SCAN can give a metal moments that are too large, or that the real one lacks, and can choose the wrong order."], "values": {"mean_charges_e": {"Mn": 0.98, "Pd": -0.18, "Cu": 0.31}, "charges_of_unlike_sites_e": {"Pd1": -0.31, "Pd2": -0.11, "Pd3": -0.11, "Pd4": -0.21}, "mean_basin_volumes_Å3": {"Mn": 10.6, "Pd": 15.5, "Cu": 11.2}}, "structure": {"cell": {"a": 3.867, "c": 11.538}, "sites": [["Mn", "1a", 0, 0, 0], ["Pd", "1c", 0.5, 0.5, 0], ["Pd", "2e", 0, 0.5, 0.5], ["Pd", "2h", 0.5, 0.5, 0.3348], ["Pd", "4i", 0, 0.5, 0.17], ["Cu", "2g", 0, 0, 0.3361]], "relaxed_in": "r²SCAN", "starting_structure": "a calculated one from the Alexandria database"}, "ground_state": {"method": "r²SCAN", "program": "our DFT code", "energy_above_hull_meV_per_atom": 11, "magnetic_order": "ferromagnetic"}, "run_times": {"this_property": ["Our DFT code, r²SCAN single point with Bader charges (12 atoms, 648 k-points, spin-polarised): 36 s on 16 vCPUs (AMD EPYC)."]}}